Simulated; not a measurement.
{"formula": "BaZrO3", "space_group": "Pm-3m", "property": "point defect", "of": {"defect": "Zr vacancy"}, "method": {"name": "r²SCAN supercell at one k-point, searched from several starting structures in PBEsol, corrected for its size, and set against HSE06's band edges", "program": "VASP 6.6.1, with our DFT code for the band edges and the permittivity, our DFT code for the search for higher spins, and pydefect 0.10.1 for the correction", "known_error": "This sort of defect wasn't checked systematically, but donors' levels deeper than 0.1 eV were 0.4 eV from measured ones on average, and anion vacancies' 0.6 eV; formation energies were 0.5 eV off for Schottky and Frenkel pairs, nearly all in halides, and a like calculation of neutral oxygen vacancies was 0.8 eV off."}, "notes": ["At a charge of −2 or above, the vacancy's holes can bond the anions around it in many ways. So further starting structures brought those anions together, or moved one towards the empty site. The most promising new structures, if any, were also relaxed in r²SCAN, and count where it finds them clearly lower. A still lower one isn't ruled out.", "The remaining notes are on the crystal's structure and ground state.", "The gap in r²SCAN is typically 20 to 30% too narrow, by our tests."], "caution": "Some of these results are doubtful; see the notes after them.", "structure": {"cell": {"a": 4.205}, "sites": [["Ba", "1a", 0, 0, 0], ["Zr", "1b", 0.5, 0.5, 0.5], ["O", "3c", 0, 0.5, 0.5]], "relaxed_in": "r²SCAN", "starting_structure": "a measured one from the Crystallography Open Database"}, "values": {"host_band_gap_eV": 4.69, "stable_charges": null, "transition_levels": [{"charges": "+4/+2", "above_valence_band_eV": null, "below_conduction_band_eV": null}, {"charges": "+2/+1", "above_valence_band_eV": null, "below_conduction_band_eV": null}, {"charges": "+1/0", "above_valence_band_eV": null, "below_conduction_band_eV": null}, {"charges": "0/-4", "above_valence_band_eV": 1.4, "below_conduction_band_eV": 3.29}], "formation_energy_with_fermi_level_at_valence_band_top_eV": {"+4": null, "+3": null, "+2": null, "+1": 4.94, "0": 6.07, "-1": 7.75, "-2": 9.77, "-4": 11.69}, "formation_energy_with_fermi_level_in_mid_gap_eV": 2.31, "growth_for_these_energies": {"favours_the_defect": "most", "chemical_potentials_from_elements_at_0_K_eV": {"Zr": -10.06}, "in_equilibrium_with": ["O₂ gas at 1000 K and 1 bar", "solid Ba₄Zr₃O₁₀ from Alexandria"]}, "opposite_growth": {"chemical_potentials_from_elements_at_0_K_eV": {"Zr": -0.03}, "in_equilibrium_with": ["elemental Ba", "solid Zr₃O from the Materials Project"], "adds_to_formation_energy_eV": 10.03}, "unpaired_electrons": {"+4": 2, "+2": 0, "+1": 1, "0": 0, "-4": 0}, "capture_of_a_carrier": {"charge_before": 0, "captures": "electron", "zero_phonon_line_eV": 3.01, "relaxation_energy_eV": 3.14, "mean_phonon_energy_meV": null, "huang_rhys_factor": null, "classical_barrier_to_nonradiative_capture_eV": null, "emission_peak_if_radiative_eV": null, "emission_width_at_300_K_eV": null}}, "ground_state": {"method": "r²SCAN", "program": "our DFT code", "energy_above_hull_meV_per_atom": 0, "magnetic_order": "none"}, "notes_on_the_results": {"notes": ["Charges from +4 to −4 were calculated, in a supercell of 60 atoms whose images lie 10.3 Å apart. There, at one mean-value k-point, away from Γ, VASP relaxed 55 defect structures with PBEsol, and then, with r²SCAN, the best at each charge that the defect held. A relaxation stops, often at its first step in the second functional, once it is predicted to gain under 4 meV more in the first or 8 meV in the second, and that gain is counted. One that runs out of steps may have up to 50 meV left. The size correction (after Kumagai and Oba) uses a static permittivity of 54.", "Aligned by the mean electrostatic potential, HSE06's valence-band top lies 0.72 eV below r²SCAN's, and its conduction-band bottom 0.28 eV above r²SCAN's, whose gap is 3.68 eV with the supercell's settings. Unless it is said below, a deep level stays put while those edges move, so its depth changes by that edge's shift.", "The level (0/−4) takes more than one electron at once (negative U), and there the charge −1 lies 0.28 eV higher, −2 lies 0.89 eV higher and −3 lies 0.36 eV higher with its hole self-trapped (and its self-interaction taken out).", "At a charge of −4, its 6 nearest O (at first 2.10 Å away) move about 0.2 Å outwards. At a charge of 0, one O atom nearby moves 1.8 Å, and then has 2 O at 1.48 Å. At a charge of +1, with one unpaired electron and 85% of the atoms' spin on three O, one O atom nearby moves 1.7 Å towards the site, and then has 2 O at 1.37 Å. At a charge of +4, with two unpaired electrons and 62% of the atoms' spin on two O, one O atom nearby moves 1.9 Å, into the empty site, and then has 2 O at 1.41 to 1.44 Å, while one other O atom moves 1.8 Å, and 5 atoms have between them formed 3 O–O bonds of 1.30 to 1.44 Å.", "At a charge of +2 it or the atoms near it can rearrange, but the best such structure that was found misses being stable by 0.43 eV where it comes nearest: one O atom nearby moves 1.4 Å, and then has 1 O at 1.38 Å, while one other O atom moves 1.4 Å towards the site, and 4 atoms have between them formed 2 O–O bonds of 1.38 Å.", "Where a closed shell's last filled and first empty orbitals lay close in energy and were at least partly localised, our DFT code relaxed it in r²SCAN both without spin and as a triplet. For the charge of +4, where they lay 0.36 eV apart, the triplet was then relaxed in VASP too, and there it lies 0.63 eV lower than the closed shell, and so takes its place. No state with opposed spins and no net moment was sought.", "At a charge of 0 the defect can capture an electron from the conduction-band bottom, which frees 3.01 eV. The atoms then move, and give 3.14 eV to phonons, which is more than that, so it gives off no light. Of that relaxation, 0.36 eV is the correction for the cell's size, mostly for the ions' polarisation beyond it. The motion and its forces are only those within the cell. By the forces that set off that motion, the phonons' mean energy is 46 meV, and so the Huang–Rhys factor is 68. The two states' parabolas cross 0.00 eV up, which is the classical barrier to capture without light. Any error in HSE06's gap passes into these energies. This capture is at the level (0/−1), 1.68 eV above the valence-band top and 3.01 eV below the conduction-band bottom. That isn't among the levels above, since the state at a charge of −1 misses being stable by 0.28 eV where it comes nearest. In that state, with one unpaired electron and 89% of the atoms' spin on two O, one O atom nearby moves 1.4 Å, and then has 1 O at 1.35 Å. The atoms' path between the two charges isn't known, so the phonons' energy, the Huang–Rhys factor and the barrier can't be trusted. In our tests in GaN, this method's emission peaks were 0.15 to 0.9 eV too low.", "This method gives each carrier all of its band edge's move from r²SCAN to HSE06, or none of it, though a carrier may really take a part. Carriers that several atoms near the defect share are given none, which may leave the calculated state too low at a charge of +4, +2 and +1. That leaves the list of stable charges and the levels (+4/+1) and (+1/0) unsettled.", "Where this defect's charge is +4, +3, +2 or +1, an atom has left its site, or a carrier lies some way off, so the defect has no clear centre. The size correction's point charge is then put at whichever of several places, among the defect's parts, makes the correction largest. One point charge describes so extended a defect only roughly, so those energies and their levels are less sure.", "The closed shell at a charge of +2 came out unstable beside a stable open one, from whose structure it wasn't started. So a lower form or spin of it may have been missed, and its energy and levels aren't settled.", "These numbers aren't settled, and are only for information. The charges that came out stable are +4, +1, 0 and −4. With the Fermi level at the valence-band top, the formation energy came out at 4.29 eV at a charge of +2.", "With the Fermi level at the valence-band top, the formation energy is 10.64 eV at a charge of −3. By these runs that charge is never stable.", "O₂ is taken as no richer than at 1000 K and 1 bar, and all else is at 0 K. With the Fermi level less than 1.77 eV below the conduction-band bottom its energy is below zero, so it would form until it had pushed the Fermi level back.", "The size correction reaches 1.9 eV, so the energy at a charge of −4 is less sure. Each charge's spin was chosen at a k-point that splits degenerate levels, and in PBEsol unless another came close there or a triplet was run as above, so a higher one may be the true one. Only the nearest neighbours are listed, so longer bonds may be left out. HSE06 often makes so wide a gap too narrow, by a few tenths of an eV or, in the widest, by over 2 eV, so levels may lie further from one edge or both than is given, and one just inside the true gap may be missed. The edges' error also passes into the formation energies of charged states, and of those with a shallow or localised carrier.", "At one or more charges, the potentials at the distant atoms, on which the correction for the supercell's size is aligned, disagree among themselves. So that correction is unusually uncertain there, and the values that it's likeliest to spoil aren't given."]}, "run_times": {"this_property": ["Our DFT code, r²SCAN single point (5 atoms, 128 k-points): 2 s on 4 vCPUs (AMD EPYC).", "Our DFT code, HSE06 single point with band energies (5 atoms, 5×5×5 k-mesh, bands at 1 k-point): 8 s on 16 vCPUs (AMD EPYC).", "Our DFT code, r²SCAN single point with band energies (5 atoms, 256 k-points, bands at 4 k-points): 4 s on 4 vCPUs (AMD EPYC).", "Our DFT code, r²SCAN DFPT Γ-point phonons, permittivity and Born charges with their ground state (5 atoms, 128 k-points, further k-points of its own for the field's response): 17 s on 4 vCPUs (AMD EPYC).", "pydefect, finite-size charge corrections, 63 runs: 2 to 4 s each on 4 vCPUs, summing to 2.3 min.", "Our DFT code, r²SCAN relaxation of a supercell's atoms, to compare its spins, 2 runs (59 atoms, 1 k-point): 56 s (3 steps) and 18 min (spin-polarised, 10 steps) on 4 vCPUs (Intel Xeon).", "Its runs, timed or not, include those on the perfect crystal, and any on an element, but not those behind its hull of competing phases."]}}